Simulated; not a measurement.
{"formula": "RbNaCe2S4", "space_group": "Imma", "property": "band gap", "method": {"name": "HSE06, without phonons or spin–orbit coupling", "program": "dft", "known_error": "We have no test on such magnets, and in our tests on 44 magnetic insulators of 3d metals HSE06 missed the measured gap by 0.7 eV on average."}, "notes": ["The remaining notes are on the crystal's structure and ground state.", "r²SCAN leaves the 4f electron of trivalent Ce at the Fermi level, which can make an insulator a metal. A partly filled 4f shell has several states in r²SCAN, and a calculation can end in one that is up to 0.1 eV per atom above the lowest.", "r²SCAN+rVV10 can choose the wrong magnetic order, or give one to a crystal that really has none."], "caution": "The crystal's structure or ground state is in some doubt; see the notes after the results.", "values": {"band_gap_eV": 2.48, "gap_type": "direct", "valence_top_at": "Γ", "conduction_bottom_at": "Γ", "least_direct_gap_eV": 2.48}, "structure": {"cell": {"a": 8.409, "b": 8.615, "c": 12.079}, "sites": [["Rb", "4c", 0.25, 0.25, 0.25], ["Na", "4a", 0, 0, 0], ["Ce", "4b", 0, 0, 0.5], ["Ce", "4d", 0.25, 0.25, 0.75], ["S", "8h", 0, 0.0285, 0.7387], ["S", "8i", 0.2328, 0.25, 0.5132]], "relaxed_in": "r²SCAN+rVV10", "starting_structure": "a calculated one from the Alexandria database"}, "ground_state": {"method": "r²SCAN+rVV10", "program": "dft", "energy_above_hull_meV_per_atom": 43, "band_gap_eV": 0.38, "magnetic_order": "ferromagnetic", "kind_of_order_is_decided_in_this_method": false}, "notes_on_the_results": {"notes": ["Both edges belong to the majority spin.", "The remaining notes are on the crystal's structure and ground state.", "The magnetic order is undecided, since the lowest states are too close to rank with confidence.", "The gap depends on the order: in r²SCAN+rVV10 and on the same k-points, another state, with opposed spins and no net moment, has a gap that is 0.07 eV wider."]}, "run_times": {"this_property": ["HSE06 single point with band energies (16 atoms, 16 k-points, bands at 3 k-points, spin-polarised): 4.8 min on 16 vCPUs (Intel Xeon)."]}}